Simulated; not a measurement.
{"formula": "Na3LaEr2S6", "space_group": "C2/m", "property": "effective masses", "method": {"name": "r²SCAN without spin–orbit coupling or phonons, as the bare bands' conductivity masses, averaged over each edge's carriers at 300 K", "program": "Our DFT code and BoltzTraP2 26.3.1", "known_error": "We have no test with 4f electrons in the core, and in our tests against HSE06 with spin–orbit coupling, r²SCAN's mean masses were 8% off for the electrons of 12 semiconductors and 13% off for the holes of nine, which were mostly too light."}, "notes": ["A carrier's mass is the harmonic mean over directions.", "The distance to the next band is the least at one k-point, among the states within 0.1 eV of the edge.", "Real 4f levels, which are left out, can lie within the gap, and then take the place of a band edge.", "Coordinates of k are in the reciprocal axes of the conventional cell.", "The remaining notes are on the crystal's structure and ground state.", "Er is calculated as trivalent, with its 4f electrons held in the core, so their moment and levels are left out. Its PAW file is pslibrary's, regenerated with an added f projector that was set by agreement with VASP.", "The gap in r²SCAN is usually too narrow, but the 4f levels that are left out, above all Pr's and Tb's, can really lie inside a wide gap, and make the real one narrower still."], "values": {"electron_mass_mₑ": 0.62, "electron_masses_by_direction_mₑ": {"along b": 0.56, "at 7° from a": 0.58, "at 7° from the normal to the ab plane": 0.72}, "electron_density_of_states_mass_mₑ": 1.4, "effective_density_of_conduction_states_at_300_K_per_cm3": 4.2e+19, "conduction_bottom_at": "zone-boundary point k = (0, 1, 0)", "distance_to_the_next_conduction_band_eV": 0.34, "hole_mass_mₑ": 1.5, "hole_masses_by_direction_mₑ": {"normal to the ab plane": 1.3, "along b": 1.6, "along a": 1.6}, "hole_density_of_states_mass_mₑ": 3.9, "effective_density_of_valence_states_at_300_K_per_cm3": 1.9e+20, "valence_top_at": "Γ", "distance_to_the_next_valence_band_eV": 0.0}, "structure": {"cell": {"a": 6.981, "b": 12.093, "c": 7.017, "beta": 109.44}, "sites": [["Na", "2a", 0, 0, 0], ["Na", "4g", 0, 0.3337, 0], ["La", "2d", 0, 0.5, 0.5], ["Er", "4h", 0, 0.1668, 0.5], ["S", "4i", 0.2284, 0, 0.7305], ["S", "8j", 0.2507, 0.3258, 0.7286]], "relaxed_in": "r²SCAN", "starting_structure": "a calculated one from the Alexandria database"}, "ground_state": {"method": "r²SCAN", "program": "our DFT code", "energy_above_hull_meV_per_atom": 10, "magnetic_order_without_4f_moments": "none"}, "notes_on_the_results": {"notes": ["Two bands meet at the valence top, to within 5 meV."]}, "run_times": {"this_property": ["Our DFT code, r²SCAN single point with band energies, 6 runs (12 atoms, 36 k-points): from 7 s (bands at 64 k-points) to 21 s (bands at 320 k-points) on 16 vCPUs (Intel Xeon), summing to 83 s.", "BoltzTraP2, band interpolation and Boltzmann transport (12 atoms, 6 bands, 707 irreducible k-points): 23 s on 4 vCPUs (AMD EPYC).", "Together these used 24 vCPU-minutes."]}}